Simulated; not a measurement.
{"material": "amorphous Al₀.₅Sn₀.₅O₁.₀₇N₀.₄₆ on GaN", "family": "amorphous insulators on GaN and silicon carbide", "design": {"channel": "GaN", "host": "Al", "guest": "Sn", "share": 0.5, "nitrogen": 0.3}, "what": "one cell of amorphous Al₀.₅Sn₀.₅O₁.₀₇N₀.₄₆", "formula": "Al24Sn24N22O51", "method": "Quenched from the melt with the learned potential PET-MAD, which also gave the vibrations, and relaxed with its cell in r²SCAN (our DFT code). The gap with vibrations is from one snapshot, so its difference from the gap at rest is noisy. A gap is at Γ. It passes over one filled level for every 20 anions, and up to as many empty ones that are spread over fewer than ten atoms. The optical permittivity is from r²SCAN in VASP.", "check_against_measurements": {"summary": "Barriers for holes were compared with 18 photoemission values from three groups, mostly of simple oxides on GaN. A change of insulator within one group's values was 0.63 eV off, against 1.03 eV for predicting no change, but among the metal oxides alone it was hardly better than predicting no change. Barriers for electrons failed the same check (1.6 eV off, no better than no change), and oxynitrides, the interface's own dipole and the other properties are unchecked.", "properties": {"barrier for holes": {"bar": "missed, with an error in a change of 0.63 eV, where 0.5 was allowed and predicting no change gives 1.03", "least_change_taken_as_resolved": "0.65 eV"}}, "failed": {"barrier for electrons": "an error in a change of 1.63 eV, against a bar of 0.50 and 1.60 for predicting no change"}}, "caveats": ["By our own rule, a cell is partly crystallised if its cations' strongest Bragg peak is over half a perfect crystal's. Glassy ones have 0.15 to 0.4 of it, and some lie between.", "The hybrid's gaps of these glasses can miss those of real films by about 2 eV either way. Silica's is 9.9 eV against a measured 8.9 (Afanas'ev and Stesmans, 2000), and MgO's barriers on GaN are 2.3 eV for holes and 0.1 for electrons, against a measured 1.2 and 2.8 (Supardan and colleagues, 2019)."], "caution": "Some of these results are doubtful; see the notes after them.", "quench_ps": 15.0, "partly_crystallised": false, "density_g_cm3": 4.989, "optical_permittivity_zz": 19.333, "gap_ev": {"r2scan": 1.926, "hse06": 2.67, "dielectric_dependent_pbe0": 1.996, "dielectric_dependent_pbe0_with_vibrations": 1.849}, "cations": {"Al": {"anions_around": 4.458, "median_bond_angstrom": 1.847}, "Sn": {"anions_around": 5.25, "median_bond_angstrom": 2.104}}, "largest_force_left_ev_angstrom": 0.032, "structure_from_learned_potential": {"lattice_angstrom": [[11.513, 0.0, 0.0], [0.0, 11.513, 0.0], [0.0, 0.0, 11.513]], "sites_fractional": [["N", 0.0965, 0.6843, 0.3914], ["O", 0.4112, 0.1522, 0.1876], ["N", 0.3534, 0.6788, 0.5387], ["O", 0.2376, 0.056, 0.0885], ["N", 0.1423, 0.0739, 0.7826], ["O", 0.5892, 0.8531, 0.8887], ["O", 0.7635, 0.1659, 0.4391], ["Sn", 0.9626, 0.9421, 0.1821], ["Sn", 0.7699, 0.5803, 0.8457], ["O", 0.0014, 0.8556, 0.7765], ["O", 0.9942, 0.6173, 0.1061], ["N", 0.1236, 0.1872, 0.5663], ["O", 0.3776, 0.8804, 0.0819], ["N", 0.1618, 0.921, 0.535], ["Al", 0.899, 0.1729, 0.0821], ["N", 0.4918, 0.5154, 0.3581], ["Sn", 0.2042, 0.5786, 0.5029], ["Al", 0.6177, 0.9046, 0.7433], ["Sn", 0.0281, 0.8455, 0.4504], ["Sn", 0.5476, 0.4689, 0.2013], ["O", 0.1349, 0.466, 0.9834], ["Sn", 0.2774, 0.3556, 0.9895], ["Sn", 0.8735, 0.4821, 0.1148], ["Al", 0.4008, 0.0445, 0.0568], ["Sn", 0.7471, 0.1486, 0.8286], ["Sn", 0.9276, 0.4722, 0.639], ["Al", 0.6956, 0.0459, 0.125], ["O", 0.2655, 0.848, 0.7423], ["O", 0.7011, 0.8942, 0.4616], ["Al", 0.0804, 0.3761, 0.2175], ["Al", 0.6317, 0.3799, 0.7404], ["Al", 0.2426, 0.1347, 0.6709], ["O", 0.7911, 0.9627, 0.8368], ["O", 0.3898, 0.0073, 0.8948], ["Sn", 0.0059, 0.3475, 0.9158], ["Sn", 0.6151, 0.2109, 0.3425], ["Al", 0.175, 0.5275, 0.7598], ["O", 0.8966, 0.6214, 0.7366], ["O", 0.6984, 0.2459, 0.6745], ["N", 0.6043, 0.6401, 0.5332], ["Sn", 0.001, 0.1494, 0.6978], ["N", 0.6454, 0.039, 0.2833], ["Al", 0.5797, 0.9163, 0.3634], ["N", 0.6024, 0.5315, 0.8267], ["O", 0.3482, 0.0489, 0.6025], ["Al", 0.7656, 0.2738, 0.5434], ["O", 0.9169, 0.3091, 0.5553], ["O", 0.8449, 0.5578, 0.5091], ["N", 0.389, 0.6605, 0.8308], ["Sn", 0.4737, 0.5555, 0.9457], ["Al", 0.3981, 0.0656, 0.4557], ["O", 0.766, 0.1411, 0.0092], ["Al", 0.5747, 0.4728, 0.4911], ["Al", 0.0998, 0.6164, 0.9911], ["N", 0.0004, 0.0154, 0.3696], ["O", 0.3379, 0.7124, 0.2631], ["O", 0.7303, 0.8207, 0.6871], ["O", 0.1241, 0.8568, 0.193], ["Sn", 0.4699, 0.6893, 0.3984], ["O", 0.5563, 0.0852, 0.0492], ["O", 0.212, 0.3128, 0.149], ["Al", 0.1386, 0.083, 0.9565], ["Sn", 0.169, 0.6725, 0.2265], ["O", 0.7162, 0.5534, 0.1548], ["O", 0.1036, 0.6461, 0.8441], ["N", 0.8325, 0.7235, 0.3165], ["O", 0.1143, 0.6263, 0.642], ["Al", 0.2184, 0.8693, 0.0727], ["Al", 0.0148, 0.7144, 0.7176], ["O", 0.7815, 0.7126, 0.953], ["N", 0.8915, 0.8294, 0.3176], ["O", 0.1518, 0.2416, 0.9357], ["O", 0.6003, 0.0577, 0.7577], ["O", 0.0104, 0.0679, 0.0506], ["Sn", 0.7141, 0.7358, 0.1736], ["O", 0.7719, 0.4466, 0.7152], ["O", 0.1616, 0.504, 0.2557], ["Al", 0.0575, 0.3036, 0.4747], ["O", 0.2519, 0.4593, 0.626], ["Sn", 0.2453, 0.1703, 0.2314], ["N", 0.9221, 0.7913, 0.5792], ["O", 0.4787, 0.1896, 0.4404], ["Sn", 0.4081, 0.8359, 0.8499], ["O", 0.8701, 0.4734, 0.9397], ["O", 0.2113, 0.7045, 0.0565], ["O", 0.0988, 0.2671, 0.3301], ["Sn", 0.8137, 0.0132, 0.3781], ["N", 0.9619, 0.3224, 0.0943], ["Sn", 0.759, 0.735, 0.5281], ["O", 0.4861, 0.8423, 0.6869], ["N", 0.4416, 0.4183, 0.0567], ["Al", 0.1399, 0.916, 0.7929], ["N", 0.7619, 0.8941, 0.096], ["Sn", 0.4945, 0.6233, 0.6803], ["O", 0.6719, 0.3613, 0.4571], ["O", 0.0618, 0.4596, 0.4884], ["N", 0.9112, 0.2217, 0.8293], ["O", 0.3917, 0.2103, 0.9753], ["N", 0.5048, 0.4357, 0.6381], ["O", 0.3062, 0.4401, 0.8312], ["O", 0.9339, 0.4421, 0.2777], ["O", 0.8837, 0.0417, 0.6356], ["Al", 0.3648, 0.385, 0.6929], ["Al", 0.4429, 0.7652, 0.1629], ["Sn", 0.3277, 0.8644, 0.5724], ["Al", 0.869, 0.9027, 0.6999], ["O", 0.8481, 0.0893, 0.2026], ["Al", 0.1288, 0.0595, 0.4598], ["O", 0.5951, 0.2726, 0.8598], ["N", 0.4394, 0.9114, 0.4351], ["Sn", 0.4709, 0.1508, 0.8268], ["O", 0.352, 0.2344, 0.7249], ["O", 0.1599, 0.9186, 0.9446], ["O", 0.516, 0.6581, 0.0816], ["Sn", 0.9475, 0.5816, 0.3738], ["Al", 0.5075, 0.2391, 0.0882], ["O", 0.0532, 0.4218, 0.7562], ["N", 0.6128, 0.3043, 0.192], ["Al", 0.7376, 0.858, 0.9415], ["N", 0.5656, 0.7844, 0.2675], ["O", 0.2588, 0.0878, 0.3784]]}, "structure_after_r2scan": {"lattice_angstrom": [[11.499, 0.095, -0.066], [0.095, 11.4, 0.192], [-0.066, 0.192, 11.736]], "sites_fractional": [["N", 0.1001, 0.6853, 0.3915], ["O", 0.4051, 0.1443, 0.1857], ["N", 0.3569, 0.6791, 0.5455], ["O", 0.2355, 0.0508, 0.0826], ["N", 0.1458, 0.0763, 0.7829], ["O", 0.5897, 0.8476, 0.8866], ["O", 0.7625, 0.1599, 0.4384], ["Sn", 0.9468, 0.917, 0.1429], ["Sn", 0.7712, 0.5802, 0.838], ["O", 0.0025, 0.8576, 0.772], ["O", 0.9875, 0.6238, 0.0938], ["N", 0.1287, 0.1911, 0.5704], ["O", 0.3782, 0.8796, 0.0844], ["N", 0.1668, 0.9162, 0.5354], ["Al", 0.9006, 0.1716, 0.0801], ["N", 0.4961, 0.5237, 0.3624], ["Sn", 0.2065, 0.5813, 0.5081], ["Al", 0.6159, 0.9056, 0.7441], ["Sn", 0.0299, 0.8492, 0.4505], ["Sn", 0.5404, 0.4747, 0.2057], ["O", 0.1307, 0.4671, 0.9821], ["Sn", 0.273, 0.3557, 0.9922], ["Sn", 0.872, 0.4874, 0.1109], ["Al", 0.3993, 0.0442, 0.0562], ["Sn", 0.7559, 0.1433, 0.8238], ["Sn", 0.9254, 0.4712, 0.6359], ["Al", 0.6944, 0.0467, 0.119], ["O", 0.2665, 0.8509, 0.7456], ["O", 0.7072, 0.893, 0.4505], ["Al", 0.0769, 0.374, 0.218], ["Al", 0.6343, 0.3776, 0.7394], ["Al", 0.2487, 0.1354, 0.6732], ["O", 0.7919, 0.9577, 0.8404], ["O", 0.3917, 0.0066, 0.898], ["Sn", 0.0024, 0.3488, 0.9179], ["Sn", 0.6177, 0.2103, 0.3426], ["Al", 0.1728, 0.5259, 0.7604], ["O", 0.8969, 0.6216, 0.7291], ["O", 0.7027, 0.2458, 0.6752], ["N", 0.6068, 0.6425, 0.537], ["Sn", 0.0046, 0.1584, 0.6984], ["N", 0.6509, 0.0417, 0.2759], ["Al", 0.5827, 0.9199, 0.3588], ["N", 0.604, 0.5295, 0.8286], ["O", 0.349, 0.0491, 0.5996], ["Al", 0.7659, 0.264, 0.5428], ["O", 0.916, 0.3063, 0.5564], ["O", 0.8475, 0.5635, 0.5045], ["N", 0.3915, 0.6587, 0.8328], ["Sn", 0.4774, 0.5516, 0.9478], ["Al", 0.3984, 0.0633, 0.4559], ["O", 0.7674, 0.1405, 0.0071], ["Al", 0.5763, 0.4736, 0.4946], ["Al", 0.1001, 0.6206, 0.989], ["N", 0.9949, 0.0248, 0.4007], ["O", 0.3373, 0.7135, 0.2665], ["O", 0.7296, 0.8293, 0.6826], ["O", 0.1221, 0.8566, 0.1881], ["Sn", 0.4699, 0.6989, 0.4053], ["O", 0.5545, 0.0876, 0.0485], ["O", 0.2088, 0.3088, 0.1514], ["Al", 0.1368, 0.0825, 0.9513], ["Sn", 0.17, 0.6758, 0.2278], ["O", 0.7136, 0.5549, 0.1567], ["O", 0.1032, 0.6466, 0.842], ["N", 0.8395, 0.7283, 0.3172], ["O", 0.117, 0.6302, 0.6424], ["Al", 0.2186, 0.8708, 0.0716], ["Al", 0.0152, 0.7161, 0.7151], ["O", 0.7915, 0.7098, 0.9398], ["N", 0.8999, 0.8361, 0.3079], ["O", 0.1504, 0.242, 0.937], ["O", 0.6008, 0.0586, 0.7621], ["O", 0.0068, 0.0661, 0.0367], ["Sn", 0.7132, 0.7347, 0.186], ["O", 0.7702, 0.45, 0.7113], ["O", 0.154, 0.5055, 0.2476], ["Al", 0.0564, 0.3044, 0.4745], ["O", 0.2503, 0.4572, 0.6294], ["Sn", 0.2371, 0.1564, 0.2274], ["N", 0.9224, 0.7988, 0.5801], ["O", 0.4834, 0.1833, 0.4375], ["Sn", 0.4078, 0.8342, 0.8526], ["O", 0.8629, 0.4687, 0.9392], ["O", 0.2115, 0.7037, 0.0579], ["O", 0.0931, 0.2694, 0.3344], ["Sn", 0.8221, 0.0129, 0.365], ["N", 0.9604, 0.3218, 0.0962], ["Sn", 0.7617, 0.7381, 0.5312], ["O", 0.4846, 0.8443, 0.691], ["N", 0.4362, 0.4157, 0.0607], ["Al", 0.1398, 0.9161, 0.7945], ["N", 0.7562, 0.8884, 0.0908], ["Sn", 0.4959, 0.6229, 0.6827], ["O", 0.6714, 0.3593, 0.4605], ["O", 0.0599, 0.4612, 0.491], ["N", 0.9142, 0.2251, 0.8288], ["O", 0.3904, 0.2115, 0.977], ["N", 0.5058, 0.4363, 0.6408], ["O", 0.3027, 0.4375, 0.8316], ["O", 0.9317, 0.4464, 0.2737], ["O", 0.8733, 0.0575, 0.6568], ["Al", 0.3661, 0.3848, 0.6979], ["Al", 0.4415, 0.7615, 0.1661], ["Sn", 0.3304, 0.863, 0.5785], ["Al", 0.8677, 0.9076, 0.7004], ["O", 0.8579, 0.075, 0.1946], ["Al", 0.1309, 0.0626, 0.469], ["O", 0.5997, 0.2733, 0.8579], ["N", 0.4452, 0.9067, 0.4378], ["Sn", 0.477, 0.1518, 0.8375], ["O", 0.3579, 0.2315, 0.728], ["O", 0.1564, 0.9157, 0.9432], ["O", 0.5073, 0.6473, 0.0899], ["Sn", 0.953, 0.5814, 0.3714], ["Al", 0.4995, 0.2419, 0.0947], ["O", 0.0504, 0.4224, 0.7567], ["N", 0.6051, 0.3067, 0.1957], ["Al", 0.7363, 0.8509, 0.94], ["N", 0.5636, 0.7873, 0.2675], ["O", 0.2585, 0.0892, 0.3823]]}, "notes_on_the_results": {"known_limit": "Against 12 measured cases on GaN and SiC, ten of this method's conduction edges were within about 0.8 eV, as often high as low. MgO's was about 3 eV too low, and that of an oxide of Al and Ti 1.5 eV too high. So a change in the barrier for electrons between insulators was no better than predicting none. "}, "run_times": ["r²SCAN and HSE06 on the channel's crystal in our DFT code (4 atoms): 11 s on 16 vCPUs (Intel Xeon).", "melt, quench and vibrations of the glass with PET-MAD, 6 runs (121 atoms): 2,800 to 3,407 s each on 4 vCPUs (AMD EPYC).", "r²SCAN relaxation of the glass in our DFT code, 6 runs (121 atoms): 227 to 427 s each on 16 vCPUs (AMD EPYC).", "levels of the glass in our DFT code, once with HSE06 and twice with dielectric-dependent PBE0, 6 runs (121 atoms): 263 to 874 s each on 16 vCPUs (AMD EPYC, Intel Xeon).", "melt and quench of the insulator on the channel with PET-MAD, 10 runs (302 atoms): 871 to 1,861 s each on 16 vCPUs (AMD EPYC, Intel Xeon).", "r²SCAN relaxation of the stack in our DFT code, 10 runs (392 atoms): 388 to 1,066 s each on 16 vCPUs (AMD EPYC, Intel Xeon)."]}